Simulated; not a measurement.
{"material": "amorphous Zr₅₈Ta₃₆Ti₆ oxide", "nominal_atomic_percent": {"O": 68.55, "Ta": 11.32, "Ti": 1.89, "Zr": 18.24}, "how_its_cells_were_made": "The learned potential PET-MAD-S 1.6 cooled 6 melts of about 101 atoms (starting temperature 4000 to 4500 K) at 89 to 99 K/ps, with its pressure corrected to DFT's, to 45% of their starting temperature, and then to 300 K in a few ps. VASP, in r²SCAN+rVV10 without spin, then relaxed each glass's atoms and volume at 0 K. Springs kept the hot anions from pairing. So fast a quench leaves more disorder than a real glass has, and the composition may really crystallise or unmix.", "cell": "Number 3 of 6. One cell's values scatter about the glass's.", "atoms_in_the_cell": {"O": 70, "Ta": 12, "Ti": 2, "Zr": 18}, "structure": {"method": "A learned potential's quench, last relaxed in r²SCAN+rVV10 by our DFT code.", "cubic_cell_side_angstrom": 11.11, "positions_angstrom": {"O": [[9.96, 1.31, 1.1], [7.14, 1.53, 6.38], [8.46, 4.36, 8.37], [2.15, 3.52, 7.27], [9.4, 6.54, 10.27], [8.91, 8.44, 3.8], [6.43, 7.73, 4.44], [1.86, 6.92, 6.42], [8.5, 2.98, 3.12], [7.06, 7.05, 0.83], [1.82, 7.19, 9.08], [5.2, 10.05, 3.55], [2.85, 1.46, 4.18], [10.23, 0.76, 4.31], [0.08, 2.78, 9.35], [4.47, 2.05, 10.33], [8.83, 9.4, 0.46], [6.72, 6.25, 9.42], [0.73, 0.09, 8.97], [10.97, 9.95, 3.08], [7.45, 6.45, 6.36], [2.73, 9.13, 7.77], [11.01, 8.87, 8.71], [9.79, 3.98, 5.66], [4.69, 10.59, 6.23], [2.76, 1.49, 8.56], [0.8, 2.23, 5.44], [4.46, 6.48, 0.26], [9.3, 8.92, 6.98], [4.22, 0.66, 1.34], [0.84, 10.28, 0.32], [8.02, 11.03, 2.43], [3.56, 5.45, 8.73], [2.95, 3.94, 10.55], [3.48, 8.51, 5.03], [2.27, 8.1, 0.33], [9.75, 6.83, 5.7], [7.09, 4.16, 5.69], [6.49, 8.87, 6.57], [6.98, 0.9, 11.05], [9.62, 0.29, 9.99], [6.23, 4.36, 0.46], [2.1, 4.93, 4.6], [4.39, 6.43, 6.26], [0.2, 3.87, 2.87], [7.98, 10.45, 8.51], [5.81, 9.34, 10.98], [1.74, 1.84, 0.86], [5.3, 0.23, 8.52], [4.74, 7.87, 8.91], [4.65, 4.06, 4.8], [0.51, 9.41, 5.71], [4.43, 2.4, 6.66], [8.02, 10.28, 5.25], [2.46, 10.34, 3.19], [11.0, 7.6, 1.47], [5.54, 1.57, 3.95], [4.28, 6.36, 3.57], [5.82, 3.6, 8.72], [9.4, 5.66, 1.99], [10.48, 5.75, 7.85], [10.23, 0.71, 7.11], [1.48, 7.31, 3.36], [0.56, 5.3, 11.1], [6.49, 5.12, 3.0], [8.66, 3.95, 10.87], [2.53, 5.54, 1.61], [4.08, 3.34, 2.08], [3.34, 10.43, 9.8], [2.08, 0.33, 6.51]], "Ta": [[3.43, 7.1, 7.81], [5.92, 2.63, 5.48], [7.02, 4.46, 9.79], [8.96, 5.23, 6.7], [2.71, 6.73, 4.63], [5.81, 7.53, 10.59], [9.89, 10.46, 8.3], [8.13, 8.18, 5.57], [4.14, 0.43, 3.19], [3.47, 10.91, 7.77], [9.14, 10.36, 3.71], [8.56, 0.15, 0.54]], "Ti": [[5.16, 9.03, 5.07], [3.36, 2.53, 0.62]], "Zr": [[5.92, 5.74, 4.95], [2.74, 3.2, 5.36], [0.58, 5.67, 2.12], [0.3, 1.18, 10.79], [4.69, 5.19, 1.93], [3.8, 3.27, 8.7], [9.09, 7.44, 0.83], [1.69, 9.24, 9.82], [0.88, 1.82, 7.61], [1.27, 9.06, 1.91], [2.47, 5.99, 10.65], [1.1, 11.06, 4.7], [7.97, 4.31, 1.82], [0.06, 7.84, 6.91], [5.15, 0.11, 10.59], [10.23, 4.8, 9.71], [6.72, 10.84, 7.1], [10.25, 2.82, 4.11]]}}, "density": {"method": "The volume that VASP's r²SCAN+rVV10 gave after the learned potential's quench.", "known_error": "It was 4% from the measured density (root mean square) in 45 oxide glasses and dense films.", "g_per_cm3": 6.09}, "thermal_conductivity": {"method": "Calculated by the harmonic theory of Allen and Feldman, in r²SCAN+rVV10 without spin, by our plane-wave PAW DFT code. That relaxed the cell's atoms again at its volume, to 0.003 eV/Å, and found its force constants by perturbation theory, at 500 eV and Γ. They were interpolated to 4×4×4 wavevectors, with the long-ranged forces of the Born charges. A mode's diffusivity sums its couplings to the others by the heat flux, and we gave that sum's delta function a Gaussian's standard deviation of 1.1 meV, which is four spacings of the lower half of the modes. The modes have Bose–Einstein statistics, and the structure is frozen at every temperature. Anharmonicity, the long free paths of sound waves, any electrons' heat and a film's interfaces are left out.", "known_error": "It usually reads low, and it failed its check on films. For about 55 bulk oxide glasses at room temperature, it gave a median 0.8 of the measured value, and 0.65 to 1.1 for eight in ten. About a quarter of those were measured as diffusivities, which we multiplied by our own heat capacities. For 19 oxide and nitride films the median was 0.8 too, but that range was 0.5 to 1.6, and it predicted the changes between one laboratory's films no better than assuming none. In–Zn and In–Ga–Zn oxides read 0.45 to 0.75, and no oxide of Hf or Zr could be checked. Other temperatures are nearly unchecked, and the cold values can be much lower still, as Si₃N₄'s was at 100 K.", "at_300_k_w_per_m_k": 0.768, "along_x_y_and_z_at_300_k_w_per_m_k": [0.806, 0.791, 0.706], "by_temperature_w_per_m_k": {"100 K": 0.374, "150 K": 0.521, "200 K": 0.63, "250 K": 0.71, "300 K": 0.768, "400 K": 0.841, "500 K": 0.883, "600 K": 0.908}}, "dielectric_response": {"method": "Perturbation theory in r²SCAN+rVV10 by our DFT code, on a shifted 2×2×2 mesh, with the ions' part from the harmonic modes at Γ. One soft mode can dominate that part in a cell.", "known_error": "These weren't themselves checked against measurements. In 356 oxide cells both constants were a median 2% above those of a method in VASP, whose static constant erred by about 25% against measured oxides. That one was 1.6 to 1.8 times too high for five of nine films with much La or Zr, and only 0.4 to 0.6 of the four highest measured constants, those of Nb₂O₅, SrTa₂O₆, LaLuO₃ and a bismuth borate.", "electronic_dielectric_constant": 4.34, "static_dielectric_constant": 18.3, "mean_born_charges_e": {"O": -2.47, "Ta": 5.77, "Ti": 4.52, "Zr": 5.27}}, "run_times": ["r²SCAN+rVV10 relaxation, perturbation theory with a field and Allen–Feldman sums in our DFT code (102 atoms): 648 s on 16 vCPUs (AMD EPYC)."]}